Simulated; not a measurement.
{"formula": "NiPt12Cu3", "space_group": "P4/mmm", "property": "orbital make-up of the electronic states", "method": {"name": "r²SCAN, with Löwdin's projections of the states", "program": "our DFT code", "known_error": "In our tests on 61 crystals, our DFT code and VASP agreed within 0.05 eV on a centre and 1 point on a share nine times in ten, but another choice of orbitals often changes a share by 10 to 60% of itself, and typically moves a centre by 0.1 eV, or by 0.3 for an early metal's d and 0.7 for a metal's p."}, "notes": ["Our DFT code projects the states on free atoms' orbitals, made orthogonal by Löwdin's method, and our own script averages over energy, so counts and shares are approximate.", "A shell's centre is the mean energy of the middle 80% of its filled states, over all its element's atoms, and its marks are the means around their 10% and 90% points. Its count includes its share of the bonds, so a formally empty shell has one too.", "Energies are from the Fermi level, and states are counted down to −12 eV. A shell may have gaps between its marks, so its centre is a mean and needn't be a level. Weight in a distant band can pull a mark far out, and the centre too.", "Densities of states are of both spins, and are converged to about 5%, except beside narrow peaks and in dips. Those at the Fermi level are averaged over about 0.1 eV, so beside a steep edge they take in its tail.", "The rest of the states lies in shells that aren't named, such as most elements' outer s, or in no orbital, as between the atoms. Most metals' empty p shells aren't projected on, so their neighbours' counts and shares take in part of that weight.", "These states are calculated without spin–orbit coupling, which would split Pt 5d.", "The remaining notes are on the crystal's structure and ground state.", "r²SCAN can give a metal moments that are too large, or that the real one lacks, and can choose the wrong order."], "structure": {"cell": {"a": 3.861, "c": 15.448}, "sites": [["Ni", "1a", 0, 0, 0], ["Pt", "1c", 0.5, 0.5, 0], ["Pt", "1d", 0.5, 0.5, 0.5], ["Pt", "2h", 0.5, 0.5, 0.2496], ["Pt", "4i", 0, 0.5, 0.1238], ["Pt", "4i", 0, 0.5, 0.3747], ["Cu", "1b", 0, 0, 0.5], ["Cu", "2g", 0, 0, 0.2495]], "relaxed_in": "r²SCAN", "starting_structure": "a calculated one from the Alexandria database"}, "values": {"filled_shells": {"Ni 3d": {"electrons_per_atom": 8.7, "centre_eV": -2.05, "lower_mark_eV": -4.3, "upper_mark_eV": -0.4}, "Pt 5d": {"electrons_per_atom": 9.0, "centre_eV": -3.49, "lower_mark_eV": -6.1, "upper_mark_eV": -0.8}, "Cu 3d": {"electrons_per_atom": 9.7, "centre_eV": -2.31, "lower_mark_eV": -4.1, "upper_mark_eV": -0.9}}, "states_at_the_fermi_level_per_eV_per_atom": 0.81, "mean_states_per_eV_per_atom_in_ranges_from_the_fermi_level": {"−1.5 to 0 eV": 1.38, "−0.3 to 0 eV": 0.82, "0 to 0.3 eV": 0.95, "0 to 1.5 eV": 0.52}, "shares_at_the_fermi_level_percent": {"Pt 5d": 74, "Ni 3d": 10, "Cu 3d": 5, "the rest": 11}, "states_at_the_fermi_level_per_eV_per_atom_of_its_element": {"Ni 3d": 1.29, "Pt 5d": 0.8, "Cu 3d": 0.23}}, "ground_state": {"method": "r²SCAN", "program": "our DFT code", "energy_above_hull_meV_per_atom": 5, "magnetic_order": "antiferromagnetic"}, "notes_on_the_results": {"notes": ["Within 1.5 eV of the Fermi level the density of states, per eV and atom and averaged over about 0.1 eV, is highest (2.28) at −0.85 eV. Within 1.5 eV of the Fermi level it is lowest (0.14) at the upper end of that range."]}, "run_times": {"this_property": ["Our DFT code, r²SCAN single point with density of states (32 atoms, 7×7×7 k-mesh, 12×12×12 k-mesh for the density of states, spin-polarised): 5.8 min on 16 vCPUs (Intel Xeon)."]}}